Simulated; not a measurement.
{"title": "The binding of Cu–N pairs in Mo", "host": {"structure": "body-centred cubic", "space_group": "Im-3m (229)", "sites_in_the_supercell": 108, "its_shortest_side_Å": 13.4}, "method": "Plane-wave PAW DFT in VASP 6.6.1, at 0 K and with no zero-point energy, in one periodic supercell of the ideal crystal. The learned potential PET-MAD proposed starts, and r²SCAN relaxed them. PBEsol and RPBE are single points on those structures, scaled to each one's own volume, and might themselves prefer others. All three share r²SCAN's corrections for a denser k-mesh and for elastic images. Relaxations were at a fixed lattice, at 420 eV on a 2×2×2 Γ-centred mesh. The pairs' began shaken, and any symmetry that they nearly ended with was then made exact. The guests' values are from final single points at 500 eV, on a 3×3×3 Γ-centred mesh, with Gaussian smearing of 0.2 eV extrapolated to none. The denser mesh is 5×5×5 Γ-centred, with r²SCAN's density held, so VASP warns of its stress and forces, which aren't used. The potential relaxed 37 placings of the pair, and r²SCAN 3 of those: the nearest few, and the potential's lowest. So a lower form, or a bound one further apart, can have been missed. Sites are compared without the correction for images, with a replaced atom going to the bulk. No run with a guest had spin.", "definitions": "A binding energy is the total energy of the two lone guests' cells, less that of the pair's cell and the perfect one, so it's positive where they attract. It's corrected for each cell's elastic energy with its periodic images, by point dipoles in an anisotropic continuum, from r²SCAN's stresses and stiffness in all three methods. Each guest is on the site that r²SCAN found lowest for it alone, of those listed as tried, and may shift in a pair. Only the lowest place of each sort is given, and another, such as a second kind of void, can lie within 0.03 eV. The host lacks only the atoms that the guests replace. No further vacancy, antisite or third guest takes part, and nothing precipitates, though any of those may lie far lower. Spins are collinear, with no spin–orbit coupling. A relaxation volume is that by which the free crystal would swell, and a moment is that in the atom's own sphere. A guest's neighbours are the host's atoms up to 0.35 Å beyond its nearest. A lone guest's offset of under 0.1 Å from its site may only be left from a shaken start.", "lab_check": "Pairs of a substitutional and an interstitial guest missed our mark against measurements. For O with Ti, V and Ta in Nb, r²SCAN binds too weakly by 0.19, 0.14 and 0.24 eV (27, 25 and 80%), so its mean error is 37% of their mean binding, where the mark was 30%. The signs and the order are right. Those measurements (Lauf and Altstetter, Acta Metall. 27, 1979) rest on a model of trapping in alloys of a few per cent. No other host, and no interstitial but O, was checked.", "known_errors": "The cell's size is probably the largest error. Going from 108 to 256 atoms moved r²SCAN's binding energy of the closest pair by 0.004 eV (2%) for Al–Al in Cu and 0.005 (10%) for Cu–Cu in Al, but by 0.08 (48%) for Ti–O in Al, whose greatest fell by 0.06 (60%). So one of under about 0.1 eV may be the cell's, even where the methods agree. Relaxing at the coarser settings can leave 0.02 eV, which is 20% of a weak binding of 0.1 eV. In five cases, denser meshes moved r²SCAN's by up to 0.024 eV (at most 14% of a case's largest), and the other two methods', with the shared correction, by up to 0.04 (at most 42%). In two, a higher cutoff with harder datasets moved them by up to 0.008 eV (5%). Those tests moved a lone guest's relaxation volume by up to 1.3 Å³ (20%). A harder search with the same potential, from another seed, found no lower pair in 6 of 6 cases. All these tests were in Al or Cu, but for one of the self-consistent mesh in Mo. Halving the smearing moves a binding energy by 0.005 eV on average (5% of a weak one), and by up to 0.025. No second code has repeated these values.", "host's_volume_per_atom_Å³": {"r²SCAN": 15.7, "PBEsol": 15.36, "RPBE": 16.04}, "lone_guests_in_r²SCAN": {"Cu": {"site": "in place of Mo", "neighbours_Å": "8 Mo at 2.75", "off_its_site_Å": 0.0, "Bader_charge": -0.39, "relaxation_volume_Å³": -3.0, "principal_elastic_dipoles_eV": [-5.0, -5.0, -5.0]}, "N": {"site": "between the sites", "other_sites_tried_eV_above_it": {"off-centre in a vacancy of Mo": 1.09}, "neighbours_Å": "2 Mo at 1.94, 4 Mo at 2.19", "Bader_charge": -1.51, "relaxation_volume_Å³": 8.0, "principal_elastic_dipoles_eV": [6.7, 6.7, 27.5]}}, "pairs": [{"distance_Å": 1.92, "binding_energy_eV": {"r²SCAN": 0.806, "PBEsol": 0.786, "RPBE": 0.629}, "of_which_the_corrections_eV": {"for_images": -0.027, "to_the_densest_mesh": -0.023}, "r²SCAN": {"shared_neighbours": 4, "change_in_relaxation_volume_Å³": -2.2, "host's_largest_move_Å": 0.3, "Cu": {"neighbours_Å": "4 Mo at 2.58, 1 Mo at 2.71, 4 Mo at 2.92", "off_its_site_Å": 0.44, "Bader_charge": -0.2}, "N": {"neighbours_Å": "1 Mo at 1.98, 4 Mo at 2.15", "Bader_charge": -1.45}}}, {"distance_Å": 2.49, "binding_energy_eV": {"r²SCAN": 0.091, "PBEsol": 0.032, "RPBE": 0.094}, "of_which_the_corrections_eV": {"for_images": -0.013, "to_the_densest_mesh": 0.01}, "r²SCAN": {"shared_neighbours": 2, "change_in_relaxation_volume_Å³": 1.0, "host's_largest_move_Å": 0.33, "Cu": {"neighbours_Å": "2 Mo at 2.67, 4 Mo at 2.76, 2 Mo at 3.01, 2 Mo at 3.02", "off_its_site_Å": 0.1, "Bader_charge": -0.26}, "N": {"neighbours_Å": "2 Mo at 1.92, 1 Mo at 2.07, 2 Mo at 2.16", "Bader_charge": -1.45}}}, {"distance_Å": 3.52, "binding_energy_eV": {"r²SCAN": 0.232, "PBEsol": 0.228, "RPBE": 0.217}, "of_which_the_corrections_eV": {"for_images": -0.012, "to_the_densest_mesh": 0.007}, "r²SCAN": {"shared_neighbours": 2, "change_in_relaxation_volume_Å³": 0.1, "host's_largest_move_Å": 0.38, "Cu": {"neighbours_Å": "2 Mo at 2.72, 2 Mo at 2.75, 2 Mo at 2.77, 2 Mo at 2.79", "off_its_site_Å": 0.04, "Bader_charge": -0.38}, "N": {"neighbours_Å": "2 Mo at 1.94, 2 Mo at 2.16, 2 Mo at 2.21", "Bader_charge": -1.52}}}], "greatest_binding_energy_of_these_eV": {"r²SCAN": 0.806, "PBEsol": 0.786, "RPBE": 0.629}, "the_methods'_agreement": {"the_closest_form": "attracts in r²SCAN, PBEsol and RPBE", "each_method's_lowest_form": "attracts in r²SCAN, PBEsol and RPBE", "methods_that_prefer_another_form_than_r²SCAN's_by_over_0.02_eV": "none"}, "pairing_constant": {"about": "The number of pairs over the product of the lone guests' numbers, all three counted per host atom, in a dilute solution at equilibrium. It's summed over the listed forms that bind, each by its number of orientations, and has no vibrational or magnetic entropy, so it's good only to an order of magnitude at best. It's less sure where a lone guest rattles on its site, as F does in Cu, whose 24 orientations could as well count as one. The guests may not move fast enough to reach it.", "log10_at_100_°C": {"r²SCAN": 11.2, "PBEsol": 10.9, "RPBE": 8.8}, "log10_at_400_°C": {"r²SCAN": 6.3, "PBEsol": 6.2, "RPBE": 5.0}}, "atoms_near_r²SCAN's_lowest_pair_Å": "Cu 0.00 0.00 0.00; N 0.00 -1.92 0.00; Mo 0.00 -3.89 0.00; Mo -1.52 -1.98 1.52; Mo 1.52 -1.98 -1.52; Mo 1.52 -1.98 1.52; Mo -1.52 -1.98 -1.52; Mo 1.62 1.19 1.62; Mo -1.62 1.19 1.62; Mo -1.62 1.19 -1.62; Mo 1.62 1.19 -1.62; Mo 0.00 2.71 0.00; Mo 3.14 -0.40 0.00; Mo -3.14 -0.40 0.00; Mo 0.00 -0.40 3.14; Mo 0.00 -0.40 -3.14", "doubts": ["Some of these results are doubtful; see the notes after them."], "notes_on_the_results": {"doubts": ["r²SCAN's binding energy is still +0.23 eV in the farthest form, so further shells, and the guests' periodic images, may matter too."]}, "run_times": ["a reference's energy against its size, by r²SCAN in VASP (1 atoms): 62 s on 32 vCPUs (AMD EPYC).", "a reference's energy against its size, by PBEsol in VASP (1 atoms): 46 s on 32 vCPUs (AMD EPYC).", "a reference's energy against its size, by RPBE in VASP (1 atoms): 48 s on 32 vCPUs (AMD EPYC).", "a relaxation by r²SCAN at the quick settings, in VASP, 9 runs (108 to 109 atoms): 2,053 to 39,574 s each on 32 vCPUs (AMD EPYC).", "the strained host, for its stiffness, by r²SCAN in VASP, 6 runs (1 atoms): 311 to 1,766 s each on 32 vCPUs (AMD EPYC).", "tests of the perfect cell for a distortion and a moment, by r²SCAN in VASP (108 atoms): 12,443 s on 32 vCPUs (AMD EPYC).", "a single point by r²SCAN at the final settings, and on a denser mesh with its density held, in VASP, 7 runs (108 to 109 atoms): 4,574 to 21,787 s each on 32 vCPUs (AMD EPYC, Intel Xeon).", "a search with the learned potential PET-MAD, 6 runs: 21 to 187 s each on 8 vCPUs (AMD EPYC, Intel Xeon).", "a single point by PBEsol at the final settings, in VASP, 6 runs (108 to 109 atoms): 833 to 3,193 s each on 32 vCPUs (AMD EPYC, Intel Xeon).", "a single point by RPBE at the final settings, in VASP, 6 runs (108 to 109 atoms): 966 to 4,235 s each on 32 vCPUs (AMD EPYC, Intel Xeon)."]}